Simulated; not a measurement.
{"formula": "BiNi2SnO6", "space_group": "R3", "property": "surface energy and work function", "of": {"face": "(1 0 -1 1)", "terminations": ["half a plane of Bi, with O at 0.47 Å beneath it as cut", "half a plane of Bi, with O at 0.34 Å beneath it as cut"]}, "method": {"name": "r²SCAN on a slab", "program": "dft", "known_error": "In our r²SCAN tests on four faces of Fe and Ni, work functions were 0.25 to 1.0 eV too low, and Fe's mean surface energy matched measurement; other magnets' are untested."}, "notes": ["The slab was started in the crystal's magnetic order, and no other was tried at the face.", "The surface stress is rough: in our test on one face of a metal, it went from 0.8 to 1.9 N/m with the mesh and the thickness.", "The moments are sizes, for each element's outermost atoms, however deep those lie. Each is within a sphere whose radius is about 0.4 of its atom's shortest bond, so a change in that bond at the face changes the value by that alone.", "The cut leaves half of one plane on each side, and a face that ends in a whole plane can have very different values.", "The cut breaks 11.4 Bi–O (2.22 to 2.34 Å) and 11.4 Ni–O (2.01 to 2.11 Å) bonds per nm², for the two new faces together.", "The slab's two sides differ, so its energy and stress are their means, and any pair of numbers is in the order of the terminations.", "The slab's atoms weren't shaken in DFT, so any distortion that orders the orbitals at the face may have been missed. In our tests with a U on six faces whose ions have a choice of orbitals, shaking lowered two surface energies, by 12 and 23%.", "The slab is bare and stoichiometric. A learned potential (PET-OMat) chose its cut and starting positions, from which r²SCAN relaxed it, with its middle held. A reconstruction may have been missed, and no other thickness was tried.", "The values leave out spin–orbit coupling.", "The remaining notes are on the crystal's structure and ground state.", "Without a U, r²SCAN can turn an insulating oxide or halide with moments into a metal.", "r²SCAN can give a metal moments that are too large, or that the real one lacks, and can choose the wrong order."], "caution": "Some of these results are doubtful; see the notes after them.", "values": {"mean_surface_energy_J_per_m2": 1.17, "work_function_eV": [4.68, 5.26], "mean_tensile_surface_stress_averaged_over_directions_N_per_m": 1.2, "outer_atoms_move_out_from_slab_middle_A": [{"Bi": -0.15}, {"Bi": -0.11}], "moment_within_spheres_of_topmost_atoms_μB": [{"Ni": 1.44}, {"Ni": {"least": 0.8, "greatest": 1.55}}], "their_moment_within_spheres_in_the_crystal_μB": [{"Ni": 1.53}, {"Ni": 1.65}]}, "structure": {"cell": {"a": 5.334, "c": 14.111}, "sites": [["Bi", "3a", 0, 0, 0], ["Ni", "3a", 0, 0, 0.2113], ["Ni", "3a", 0, 0, 0.7157], ["Sn", "3a", 0, 0, 0.509], ["O", "9b", 0.0294, 0.3531, 0.7843], ["O", "9b", 0.0704, 0.7122, 0.2803]], "relaxed_in": "r²SCAN", "starting_structure": "a calculated one from the Alexandria database", "slab": {"atoms": 60, "thickness_A": 13.2, "surface_cell": {"a": 5.33, "b": 9.9, "gamma": 90.0}}}, "ground_state": {"method": "r²SCAN", "program": "dft", "energy_above_hull_meV_per_atom": 103, "magnetic_order": "antiferromagnetic"}, "notes_on_the_results": {"notes": ["The slab has a gap of 0.13 eV, at whose middle the Fermi level is taken.", "In r²SCAN+U (U = 2.4 eV on Ni) the crystal has a gap of 0.16 eV. Here it's relaxed and cut without the U, which our slabs keep only for closed shells, or for magnets with a clear gap. The slab's d or f electrons may still have settled in other orbitals than the crystal's, which isn't checked directly.", "Another cut of this face gives 1.1 J/m², as the mean of its two sides."]}, "run_times": {"this_property": ["The learned potential PET-OMat, first guess at the structure, which DFT may not use (20 atoms): 7 s on 4 vCPUs (AMD EPYC).", "The learned potential PET-OMat, screening and relaxations of candidate slabs, 4 runs: from 74 s (at most 96 atoms, 1 face) to 4.2 min (at most 138 atoms, 6 faces) on 16 vCPUs (AMD EPYC), summing to 9.7 min.", "r²SCAN relaxation in a fixed cell, 4 runs (spin-polarised, cell with vacuum): from 2.0 min (40 atoms, 49 k-points, 8 steps) to 12 min (60 atoms, 28 k-points, 9 steps) on 16 vCPUs (Intel Xeon), summing to 32 min.", "r²SCAN single point, 7 runs (spin-polarised): from 2.4 min (40 atoms, 121 k-points, cell with vacuum) to 9.9 min (60 atoms, 66 k-points, cell with vacuum) on 16 vCPUs (Intel Xeon), summing to 39 min.", "r²SCAN single point with band energies (60 atoms, 66 k-points, bands at 22 k-points, spin-polarised, cell with vacuum): 11 min on 16 vCPUs (Intel Xeon).", "Together these used 24 vCPU-hours.", "These runs were for 4 cuts of its faces together."]}}